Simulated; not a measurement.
{"formula": "Bi2WO6", "space_group": "P4_2/mnm", "property": "Seebeck coefficient against doping and temperature", "of": {"carriers": "electrons"}, "method": {"name": "Boltzmann equation at a constant relaxation time, on r²SCAN's bands with spin–orbit coupling", "program": "The DFT code and BoltzTraP2 26.3.1", "known_error": "In our only tests with gaps over 1 eV in r²SCAN, on three oxides and TiCoSb, whose gaps reach 2.2 eV, it fell short of all 14 measured coefficients, typically by a third. Our checks add no k-points between the lines that a note describes, so a value can occasionally be off by several times what they show, above all where many bands cross near an edge, as in a supercell."}, "notes": ["Each mass is that of one parabolic band with as many electrons and the same conductivity or Seebeck coefficient.", "The values without an axis are for grains of all orientations side by side.", "While one sign of carrier conducts, the coefficient depends on how the relaxation time changes with energy, and not on its length. The second set of values has scattering in proportion to the density of states, which in doped crystals missed measurements by more, nearly always falling short, and sometimes had the wrong sign.", "The highest power factor is sought among the dopings of 10¹⁷ to 10²¹ per cm³ that give the coefficient the carriers' own sign, and leave the Fermi level within 0.5 eV of the gap.", "Doping only moves the Fermi level in the static crystal's bands, which is crude at 10²¹ per cm³. Phonon drag and polarons are left out, and whether the crystal can be so doped or so heated isn't calculated.", "The remaining notes are on the crystal's structure and ground state.", "The gap in r²SCAN is typically 20 to 30% too narrow, by our tests.", "With spin–orbit coupling a gap in r²SCAN is usually too narrow, so it needn't be nearer the real one than the gap without."], "caution": "The crystal's structure or ground state is in some doubt; see the notes after the results.", "structure": {"cell": {"a": 5.035, "c": 10.352}, "sites": [["Bi", "4e", 0, 0, 0.3363], ["W", "2a", 0, 0, 0], ["O", "4f", 0.2751, 0.2751, 0], ["O", "8j", 0.3189, 0.3189, 0.363]], "relaxed_in": "r²SCAN", "starting_structure": "a calculated one from the Alexandria database"}, "values": {"net_doping_per_cm3": [1e+18, 1e+19, 1e+20, 1e+21], "seebeck_coefficient_microvolt_per_K": {"300 K": [-484, -289, -118, -33], "600 K": [-580, -383, -196, -72], "900 K": [-642, -445, -253, -104]}, "seebeck_coefficient_with_scattering_by_density_of_states_microvolt_per_K": {"300 K": [-433, -240, -75, -4], "600 K": [-518, -321, -135, -7], "900 K": [-571, -373, -181, -24]}, "seebeck_coefficient_by_axis_microvolt_per_K": {"a": {"300 K": [-487, -292, -121, -37], "600 K": [-586, -389, -203, -75], "900 K": [-649, -452, -260, -105]}, "c": {"300 K": [-477, -282, -108, -1], "600 K": [-558, -360, -169, -52], "900 K": [-612, -416, -224, -99]}}, "conductivity_over_relaxation_time_1e18_per_ohm_m_s": {"300 K": [0.051, 0.51, 4.7, 30], "600 K": [0.045, 0.44, 4.2, 29], "900 K": [0.038, 0.38, 3.6, 26]}, "conductivity_over_relaxation_time_by_axis_1e18_per_ohm_m_s": {"a": {"300 K": [0.058, 0.57, 5.5, 40], "600 K": [0.052, 0.52, 5.0, 38], "900 K": [0.046, 0.45, 4.4, 33]}, "c": {"300 K": [0.037, 0.37, 3.3, 9.7], "600 K": [0.029, 0.29, 2.6, 11], "900 K": [0.022, 0.22, 2.0, 11]}}, "undoped_seebeck_coefficient_microvolt_per_K": {"900 K": -81}, "undoped_seebeck_coefficient_with_scattering_by_density_of_states_microvolt_per_K": {"900 K": -197}, "undoped_seebeck_coefficient_by_axis_microvolt_per_K": {"a": {"900 K": -531}, "c": {"900 K": 535}}, "undoped_conductivity_over_relaxation_time_1e18_per_ohm_m_s": {"900 K": 0.0011}, "undoped_conductivity_over_relaxation_time_by_axis_1e18_per_ohm_m_s": {"a": {"900 K": 0.00092}, "c": {"900 K": 0.0013}}, "undoped_carriers_of_each_sign_per_cm3": {"900 K": 1.6e+16}, "fermi_level_above_the_conduction_band_bottom_eV": {"300 K": [-0.08, -0.02, 0.07, 0.29], "600 K": [-0.22, -0.1, 0.04, 0.27], "900 K": [-0.39, -0.21, -0.02, 0.24]}, "conductivity_mass_in_electron_masses": {"300 K": [0.55, 0.56, 0.59, 0.94], "600 K": [0.63, 0.63, 0.67, 0.99], "900 K": [0.75, 0.75, 0.79, 1.1]}, "seebeck_mass_in_electron_masses": {"300 K": [0.93, 0.93, 0.95, 1.1], "600 K": [0.98, 0.98, 1.0, 1.2], "900 K": [1.1, 1.1, 1.1, 1.3]}, "highest_power_factor_over_relaxation_time_1e10_W_per_m_K2_s": {"300 K": 6.7, "600 K": 17, "900 K": 30}, "doping_at_that_power_factor_per_cm3": {"300 K": 7e+19, "600 K": 2e+20, "900 K": 5e+20}, "seebeck_coefficient_at_that_power_factor_microvolt_per_K": {"300 K": -140, "600 K": -141, "900 K": -145}, "gap_of_these_bands_eV": 1.45}, "ground_state": {"method": "r²SCAN", "program": "dft", "energy_above_hull_meV_per_atom": 128, "magnetic_order": "none"}, "notes_on_the_results": {"notes": ["The bands have a gap of 1.45 eV, against a gap of 1.77 eV without spin–orbit coupling.", "Within 0.3 eV of their bottom, the conduction bands have minima at M (one valley, shared by 2 bands). Valleys with a barrier of under 15 meV between them count as one. Where two bands cross, the interpolation can make the crossing look like a valley.", "The sums count the calculated bands' states within 1.2 eV of the band edges, with BoltzTraP2's limit on the Fermi function's argument (fd._FD_XMAX) set to 60. For the second set, our script finds the mean squared velocity at each energy in bins of 0.005 meV, on up to eight randomly shifted k-meshes.", "BoltzTraP2 interpolated the bands from 882 k-points that symmetry leaves distinct, and misses further points near the edges by about 1 meV. The crystal's lattice planes lie up to 10.4 Å apart, so each k-point near a band edge was put on a line of 16 across the zone, at right angles to those planes. As a check, the sums were repeated with lines of half as many, and with a Fourier series that is smoother from one line to the next, each time with other random shifts. That changes the given tables of Seebeck coefficients and conductivities by 3% or less, with a coefficient's size taken as at least 86 μV/K and at most 500.", "The undoped values hang on the gap, and the coefficient above all on the assumption that electrons and holes have the same relaxation time. At 900 K they hold only for a perfect crystal, since a real one's defects can outnumber so few carriers. At 300 and 600 K so few carriers cross the gap that they aren't given.", "The remaining notes are on the crystal's structure and ground state.", "The crystal lies 128 meV per atom above another structure of this formula, a measured one (COD 2108252) in space group Pca2_1."]}, "run_times": {"this_property": ["r²SCAN+SOC single point with band energies, 3 runs (18 atoms, 75 k-points): from 23 s (bands at 26 k-points) to 83 s (bands at 81 k-points) on 16 vCPUs (Intel Xeon), summing to 2.7 min.", "r²SCAN+SOC single point with band energies, 3 runs (18 atoms, 75 k-points, bands at 237 k-points): 1.8 to 2.7 min each on 16 vCPUs (Intel Xeon), summing to 6.9 min.", "BoltzTraP2, band interpolation and Boltzmann transport, 3 runs (18 atoms, 9 bands): from 12 s to 24 s (both of those: 882 irreducible k-points) on 4 vCPUs (AMD EPYC), summing to 52 s.", "BoltzTraP2, band interpolation and search for valleys (18 atoms, 9 bands, 177 irreducible k-points): 2 s on 4 vCPUs (AMD EPYC).", "Together these used 2.6 vCPU-hours."]}}